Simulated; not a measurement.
{"formula": "KNaLaNbO5", "space_group": "P4/nmm", "property": "point defect", "of": {"defect": "F on O's site", "site": ["O", "8j", 0.0216, 0.0216, 0.6762]}, "method": {"name": "r²SCAN supercell at one k-point, searched from several starting structures in PBEsol, relaxed in VASP, given its energies by single points in our DFT code, corrected for its size, and set against HSE06's band edges", "program": "VASP 6.6.1 for the supercells' structures, with our DFT code for their energies, our DFT code for the band edges and the permittivity, and pydefect 0.10.1 for the correction", "known_error": "Twenty donors' levels were 0.15 eV from measured ones on average, but the seven deeper than 0.1 eV were 0.4 off and the worst 1.4; formation energies were 0.5 eV off for Schottky and Frenkel pairs, nearly all in halides, and a like calculation of neutral oxygen vacancies was 0.8 eV off. All those tests but the oxygen vacancies' had VASP's energies for the supercells, and not our DFT code's. The cells weren't relaxed again in our DFT code, which would usually change the energies only slightly. A capture's relaxation and emission peak are more sensitive to that."}, "notes": ["Charges from +1 to −1 were calculated, in a supercell of 72 atoms whose images lie 11.6 Å apart. There, at one mean-value k-point, away from Γ, VASP relaxed twelve defect structures with PBEsol, and then, with r²SCAN, the best at each charge that the defect held. A relaxation stops, often at its first step in the second functional, once it is predicted to gain under 4 meV more in the first or 8 meV in the second, and that gain is counted. One that runs out of steps may have up to 50 meV left. The size correction (after Kumagai and Oba) uses a static permittivity of 13.7 to 13.9 by axis. Of two sites it is on the one that is lowest at a charge of +1, by 1.06 eV in PBEsol. Its other charges were started only there, and on another site its levels may differ.", "Only the nearest neighbours are listed, so longer bonds may be left out. In such a compound of Nb, HSE06's gap may be too wide as well as too narrow, and the levels' depths err with it. The edges' error also passes into the formation energies of charged states, and of those with a shallow or localised carrier.", "The remaining notes are on the crystal's structure and ground state.", "In a wide-gap oxide of Ti, V, Nb, Ta, Mo or W, the gap in r²SCAN is typically 0 to 15% below the measured edge of absorption, by our tests."], "caution": "Some of these results are doubtful; see the notes after them.", "values": {"host_band_gap_eV": 5.07, "stable_charges": [1, 0], "further_charges_may_be_stable": true, "transition_levels": [{"charges": "+1/0", "above_valence_band_eV": 4.02, "below_conduction_band_eV": 1.05, "kind": "electron localised at the defect"}], "formation_energy_with_fermi_level_at_valence_band_top_eV": {"+1": -3.21, "0": 0.81, "-1": 6.25}, "formation_energy_with_fermi_level_in_mid_gap_eV": -0.67, "growth_for_these_energies": {"favours_the_defect": "most", "chemical_potentials_from_elements_at_0_K_eV": {"F": -5.11, "O": -4.2}, "in_equilibrium_with": ["solid KF from the Materials Project", "solid LaOF from the Materials Project", "solid NaNbO₂ from the Materials Project"]}, "unpaired_electrons": {"+1": 0, "0": 1}, "capture_of_a_carrier": {"charge_before": 0, "captures": "hole", "zero_phonon_line_eV": 4.02, "relaxation_energy_eV": 1.29, "mean_phonon_energy_meV": 69, "huang_rhys_factor": 18.8, "classical_barrier_to_nonradiative_capture_eV": 1.44, "emission_peak_if_radiative_eV": 2.73, "emission_width_at_300_K_eV": 0.75}}, "structure": {"origin_choice": 2, "cell": {"a": 5.796, "c": 8.271}, "sites": [["K", "2a", 0.75, 0.25, 0], ["Na", "2c", 0.25, 0.25, 0.2413], ["La", "2b", 0.75, 0.25, 0.5], ["Nb", "2c", 0.25, 0.25, 0.747], ["O", "2c", 0.25, 0.25, 0.9686], ["O", "8j", 0.0216, 0.0216, 0.6762]], "relaxed_in": "r²SCAN", "starting_structure": "a measured one from the Crystallography Open Database"}, "ground_state": {"method": "r²SCAN", "program": "our DFT code", "energy_above_hull_meV_per_atom": 0, "magnetic_order": "none"}, "notes_on_the_results": {"notes": ["Aligned by the mean electrostatic potential, HSE06's valence-band top lies 0.71 eV below r²SCAN's, and its conduction-band bottom 0.31 eV above r²SCAN's, whose gap is 4.05 eV with the supercell's settings. Unless it is said below, a deep level stays put while those edges move, so its depth changes by that edge's shift.", "The formation energies and levels are from single points in our DFT code with r²SCAN, at the same k-point, on the structures that VASP relaxed: the perfect cell's and the defect's at charges of +1, 0 and −1, and also as the trapped electron distorts it. The elements' energies are our DFT code's too, as the chemical potentials are. The structures, the spins, the orbitals that decide which states count and the relaxation that follows a capture are VASP's. So are r²SCAN's own gap and band edges above, and the energy by which the perfect crystal traps a carrier, which therefore compares only roughly with the energies here.", "At the level (+1/0) the electron is localised on a single Nb (one with 1 F and 4 O neighbours). Its energy is taken from the orbital that it fills, in the distorted cell with that orbital empty, since r²SCAN would spread it out, and moves with the conduction-band bottom from r²SCAN to HSE06. It isn't known whether the defect can turn negative, since no starting structure put a second electron into the first one's distortion.", "At a charge of +1, it has 1 Na at 2.19 Å, 1 Nb at 2.22 Å, 2 O at 2.65 Å and 2 La at 2.78 Å, where O had 1 Nb at 1.96 Å, 1 Na at 2.33 Å, 2 La at 2.52 Å and 2 O at 2.65 Å, and lies 0.3 Å off the site. At a charge of 0 the defect has the localised electron. 77% of its orbital is on one Nb, with 7% on one O nearby. The Nb's 4 bonds to O, of 1.84 to 1.93 Å, lengthen by between 0.00 and 0.13 Å, and its bond to F, of 2.22 Å, shortens by 0.03 Å.", "At a charge of 0 the defect can capture a hole from the valence-band top, which frees 4.02 eV. The atoms then move, by 2.4 amu^½ Å in mass-weighted distance, and give 1.29 eV to phonons, so the emission peaks at 2.73 eV. Of that relaxation, 0.43 eV is the correction for the cell's size, mostly for the ions' polarisation beyond it. The motion and its forces are only those within the cell. By the forces that set off that motion, the phonons' mean energy is 69 meV, and so the Huang–Rhys factor is 19. That makes the band 0.70 eV wide at half its height in the cold, and 0.75 eV at 300 K. The two states' parabolas cross 1.4 eV up, which is the classical barrier to capture without light. Any error in HSE06's gap passes into these energies. Stiff modes rule the phonons' mean energy, so the Huang–Rhys factor is a lower bound. The hole is taken from its band's edge, though by this method it first traps itself in this crystal, by 0.96 eV, which would lower the zero-phonon line by as much. In our tests in GaN, this method's emission peaks were 0.15 to 0.9 eV too low.", "Much of the conduction-band bottom lies on La, whose 4f levels r²SCAN misplaces, so the defect's levels are less sure than usual.", "By this method an electron also traps itself in the perfect crystal, by 0.66 eV, so no more than the rest of its depth binds it to the defect.", "F₂ and O₂ are taken as no richer than at 1000 K and 1 bar, and all else is at 0 K. With the Fermi level less than 3.21 eV above the valence-band top its energy is below zero, so it would form until it had pushed the Fermi level back."]}, "run_times": {"this_property": ["Our DFT code, r²SCAN single point, 6 runs: from 7 s (18 atoms, 36 k-points) to 2.8 min (72 atoms, 1 k-point, spin-polarised) on 4 vCPUs (Intel Xeon), summing to 7.1 min.", "Our DFT code, HSE06 single point (18 atoms, 32 k-points): 42 s on 16 vCPUs (AMD EPYC).", "Our DFT code, r²SCAN single point with band energies (18 atoms, 64 k-points, bands at 4 k-points): 12 s on 4 vCPUs (AMD EPYC).", "Our DFT code, r²SCAN DFPT Γ-point phonons, permittivity and Born charges with their ground state (18 atoms, 36 k-points, further k-points of its own for the field's response): 37 s on 16 vCPUs (AMD EPYC).", "pydefect, finite-size charge corrections, 16 runs: 2 to 4 s each on 4 vCPUs, summing to 38 s.", "Our DFT code, r²SCAN single point with band energies (18 atoms, 64 k-points, bands at 14 k-points): 20 s on 4 vCPUs (Intel Xeon).", "Its runs, timed or not, include those on the perfect crystal, and any on an element, but not those behind its hull of competing phases."]}}